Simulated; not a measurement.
{"material": "amorphous Sb₂₈Te₇₂", "nominal_atomic_percent": {"Sb": 28.0, "Te": 72.0}, "how_its_cells_were_made": "A learned potential (a NEP) cooled 6 melts of about 100 atoms (starting temperature 1200 K) at 0.7 to 2.1 K/ps, under 0.3 GPa, and another, PET-MAD, annealed them. VASP, in r²SCAN+rVV10 without spin, then relaxed each glass's atoms and volume at 0 K. The melts were cooled under a load, which was chosen to bring six trial glasses near their measured densities. So fast a quench leaves more disorder than a real glass has, and the composition may really crystallise or unmix.", "remarks": ["Some of these results are doubtful; see the notes after them."], "cell": "Number 1 of 5. One cell's values scatter about the glass's.", "atoms_in_the_cell": {"Sb": 28, "Te": 72}, "structure": {"method": "A learned potential's quench, last relaxed in r²SCAN+rVV10 by our DFT code.", "cubic_cell_side_angstrom": 15.229, "positions_angstrom": {"Sb": [[12.01, 3.06, 0.08], [11.04, 13.79, 14.66], [12.18, 0.84, 3.66], [12.04, 13.82, 7.22], [7.92, 6.5, 12.92], [4.75, 1.21, 3.08], [1.49, 6.34, 1.16], [4.36, 13.13, 5.67], [12.29, 11.9, 3.43], [9.25, 1.56, 9.79], [5.66, 7.91, 1.11], [15.0, 1.14, 12.45], [0.87, 1.85, 1.45], [1.23, 6.39, 5.23], [3.32, 14.3, 14.13], [8.08, 7.63, 8.9], [1.86, 9.93, 13.49], [4.87, 5.19, 3.75], [10.26, 9.83, 14.82], [11.87, 6.06, 9.25], [12.61, 9.63, 7.19], [4.57, 10.59, 9.5], [1.41, 3.71, 8.54], [8.8, 2.8, 13.27], [5.32, 4.89, 9.65], [1.81, 5.7, 12.13], [13.16, 11.5, 11.12], [8.27, 4.3, 1.69]], "Te": [[10.95, 7.85, 11.3], [15.11, 7.95, 12.0], [13.62, 0.66, 0.69], [14.34, 7.26, 8.56], [2.13, 14.52, 1.97], [7.5, 6.88, 2.99], [3.46, 7.59, 13.7], [7.12, 13.85, 7.49], [10.03, 5.73, 15.04], [3.06, 7.66, 3.14], [1.43, 10.1, 6.37], [14.33, 9.35, 4.89], [6.03, 5.03, 14.39], [1.81, 12.18, 4.59], [14.27, 5.02, 6.73], [7.96, 0.41, 12.06], [6.59, 6.38, 6.84], [13.36, 0.9, 8.68], [6.37, 14.24, 2.31], [11.97, 14.04, 11.43], [14.92, 5.25, 3.15], [4.59, 8.29, 6.48], [0.39, 13.41, 13.37], [13.15, 6.39, 13.25], [15.11, 8.84, 1.14], [5.86, 0.16, 14.99], [7.06, 1.32, 8.03], [14.88, 3.64, 10.78], [10.68, 11.38, 5.77], [10.7, 7.21, 6.96], [8.71, 12.2, 14.46], [11.53, 2.8, 7.2], [6.42, 10.13, 5.56], [14.99, 2.54, 4.86], [5.96, 12.29, 11.37], [13.92, 14.03, 4.63], [14.71, 4.38, 14.47], [3.6, 3.94, 1.55], [9.49, 4.45, 5.81], [11.57, 2.6, 12.56], [8.4, 4.25, 10.29], [9.7, 10.14, 2.37], [14.12, 11.97, 8.41], [9.37, 1.6, 0.62], [4.34, 11.49, 14.27], [1.94, 10.41, 10.69], [4.24, 14.46, 11.38], [11.4, 8.22, 3.45], [2.63, 6.3, 9.45], [10.11, 0.72, 5.81], [0.97, 14.54, 10.69], [10.67, 4.41, 3.36], [3.08, 4.34, 5.94], [5.86, 10.48, 2.39], [7.71, 10.32, 8.15], [10.01, 13.57, 9.43], [10.53, 13.95, 2.38], [8.09, 13.67, 4.88], [6.75, 2.87, 4.19], [3.17, 12.72, 8.2], [12.68, 11.5, 14.73], [4.51, 3.63, 12.06], [2.07, 1.91, 13.99], [3.56, 2.2, 9.67], [3.22, 11.19, 1.67], [0.2, 12.69, 1.07], [3.72, 0.64, 5.74], [7.27, 9.02, 14.17], [12.62, 7.6, 0.91], [0.48, 0.99, 7.14], [5.88, 7.53, 10.81], [10.63, 10.47, 10.32]]}}, "density": {"method": "The volume that VASP's r²SCAN+rVV10 gave after the learned potential's quench.", "known_error": "It was about 4% under the measured density in 32 chalcogenide glasses and films.", "g_per_cm3": 5.92}, "thermal_conductivity": {"method": "Calculated by the harmonic theory of Allen and Feldman, in r²SCAN+rVV10 without spin, by our plane-wave PAW DFT code. That relaxed the cell's atoms again at its volume, to 0.003 eV/Å, and found its force constants by perturbation theory, at 300 eV and Γ. They were interpolated to 4×4×4 wavevectors. The long-ranged forces of the Born charges are left out in this cell, where the filled and empty levels at that k-point, which may be a defect's, lie within 0.5 eV, and the levels there are smeared by 0.05 eV. A mode's diffusivity sums its couplings to the others by the heat flux, and we gave that sum's delta function a Gaussian's standard deviation of 0.26 meV, which is four spacings of the lower half of the modes. The modes have Bose–Einstein statistics, and the structure is frozen at every temperature. Anharmonicity, the long free paths of sound waves, any electrons' heat and a film's interfaces are left out.", "known_error": "It usually reads low, and it failed its check on changes. For about 35 chalcogenide glasses and films at room temperature, it gave a median of about 0.75 of the measured value, and 0.6 to 1.15 for eight in ten. Most bulk selenides read about 0.7, as did Ge₂Sb₂Te₅, the best-measured film, while one laboratory's films and two Te-rich glasses mostly read high. It followed the changes among bulk Ge–Ga–Se glasses, but among like tellurides it did worse than assuming none. Other temperatures are unchecked, and many such glasses soften or crystallise below 600 K.", "at_300_k_w_per_m_k": 0.166, "along_x_y_and_z_at_300_k_w_per_m_k": [0.159, 0.171, 0.169], "by_temperature_w_per_m_k": {"100 K": 0.156, "150 K": 0.162, "200 K": 0.164, "250 K": 0.166, "300 K": 0.166, "400 K": 0.167, "500 K": 0.167, "600 K": 0.167}}, "notes_on_the_results": {"remarks": ["2 of the 6 melts showed Bragg peaks at first, and ended amorphous only when cooled again, faster.", "1 of the 6 melts ended with crystallites or stacked layers, and is left out."]}, "run_times": ["r²SCAN+rVV10 relaxation, perturbation theory and Allen–Feldman sums in our DFT code (100 atoms): 3,336 s on 16 vCPUs (AMD EPYC)."]}